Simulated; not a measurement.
{"formula": "CsBaCrH6", "space_group": "P3m1", "property": "band gap", "method": {"name": "HSE06, without phonons or spin–orbit coupling", "program": "dft", "known_error": "In our tests on 44 magnetic insulators of 3d metals, HSE06 missed the measured gap, mostly an edge of absorption, by 0.7 eV on average, and was usually too wide."}, "notes": ["Whether the gap is direct is judged in the zone of the magnetic cell, which is twice as large as the crystal's primitive cell and folds its bands.", "HSE06 can open a false gap in a magnetic chalcogenide, pnictide or intermetallic compound of V, Cr, Fe, Co or Ni that is really a metal, or make a real gap far too wide: in one of our tests three times the measured one.", "Excitations within a partly filled d shell can absorb light far below this gap.", "The remaining notes are on the crystal's structure and ground state.", "r²SCAN can choose the wrong magnetic order, or give one to a crystal that really has none."], "structure": {"cell": {"a": 5.664, "c": 5.21}, "sites": [["Cs", "1a", 0, 0, 0], ["Ba", "1b", "1/3", "2/3", 0.4584], ["Cr", "1c", "2/3", "1/3", 0.6623], ["H", "3d", 0.5145, 0.4855, 0.838], ["H", "3d", 0.8133, 0.1867, 0.4743]], "relaxed_in": "r²SCAN", "starting_structure": "a calculated one from the Alexandria database"}, "values": {"band_gap_eV": 4.21, "gap_type": "indirect", "least_direct_gap_eV": 4.31}, "ground_state": {"method": "r²SCAN", "program": "dft", "energy_above_hull_meV_per_atom": 33, "band_gap_eV": 3.05, "magnetic_order": "antiferromagnetic"}, "run_times": {"this_property": ["HSE06 single point with band energies (18 atoms, 24 k-points, bands at 4 k-points, spin-polarised): 82 s on 16 vCPUs (Intel Xeon)."]}}